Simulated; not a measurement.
{"formula": "TmNi2B2C", "space_group": "I4/mmm", "property": "formation and cohesive energy", "units": {"formation energy": "eV per atom"}, "notes": ["These energies are for 0 K, without zero-point motion, and without spin–orbit coupling unless their method names it.", "The starting structure is a calculated one from the Materials Project, with 6 atoms in the primitive cell.", "Our PAW files hold the 4f electrons of Tm in the core, as those of a trivalent ion, so its 4f moments and levels are left out unless a method treats that shell by name.", "Each ground state has the lowest of a few collinear magnetic orders, which needn't be the real crystal's.", "A method without structure_from relaxed the crystal itself. Its time sums all of its runs on this crystal, with any search of magnetic orders. A method with structure_from starts from that ground state, whose runs its time leaves out, and so does one with relaxed_again_from, which then relaxes the crystal by its own method. Runs on elements and free atoms, which many crystals share, are mostly left out too. Machines differ, so like runs' times can differ severalfold. K-points are counted before symmetry."], "notes_on_several_methods": [{"methods": ["B3LYP", "HSE06", "HSE06+D3", "HSEsol", "PBE0", "r²SCAN0", "r²SCANh"], "note": "Elemental Ni's magnetic order and energy are in doubt, since its d orbitals have several states. In our tests in HSE06, a ferromagnet of lower symmetry lay 0.05 eV per atom below the cubic one that was compared."}], "calculated": {"the local density approximation": [{"method": "LDA", "program": "our DFT code", "notes": ["Its PAW files were made for PBE, and in tests two programs' LDA formation energies typically differed by 0.01 eV per atom, and by 0.02 in oxides."], "values": {"formation energy": -0.592}, "magnetic_order": "none", "vCPU_hours": 0.069, "longest_run": "Our DFT code, LDA relaxation (6 atoms, 800 k-points, 7 steps): 33 s on 4 vCPUs (Intel Xeon)"}], "GGAs": [{"method": "BLYP", "program": "our DFT code", "values": {"formation energy": -0.513}, "magnetic_order": "none", "vCPU_hours": 0.17, "longest_run": "Our DFT code, BLYP relaxation (6 atoms, 576 k-points, 9 steps): 35 s on 4 vCPUs (Intel Xeon)"}, {"method": "PBE", "program": "our DFT code", "values": {"formation energy": -0.522}, "magnetic_order": "none", "vCPU_hours": 0.13, "longest_run": "Our DFT code, PBE relaxation (6 atoms, 576 k-points, 8 steps): 28 s on 4 vCPUs (Intel Xeon)"}, {"method": "PBEsol", "program": "our DFT code", "values": {"formation energy": -0.566}, "magnetic_order": "none", "vCPU_hours": 0.18, "longest_run": "Our DFT code, PBEsol relaxation (6 atoms, 576 k-points, 8 steps): 32 s on 4 vCPUs (Intel Xeon)"}, {"method": "revPBE", "program": "our DFT code", "values": {"formation energy": -0.502}, "magnetic_order": "none", "vCPU_hours": 0.22, "longest_run": "Our DFT code, revPBE single point (12 atoms, 256 k-points, spin-polarised, light settings): 40 s on 4 vCPUs (Intel Xeon)"}, {"method": "RPBE", "program": "our DFT code", "values": {"formation energy": -0.494}, "magnetic_order": "none", "vCPU_hours": 0.15, "longest_run": "Our DFT code, RPBE relaxation (6 atoms, 576 k-points, 9 steps): 36 s on 4 vCPUs (Intel Xeon)"}], "GGAs with dispersion forces": [{"method": "BEEF-vdW", "program": "VASP 6.6.1", "values": {"formation energy": -0.496}, "magnetic_order": "none"}, {"method": "optB86b-vdW", "program": "VASP 6.6.1", "values": {"formation energy": -0.564}, "magnetic_order": "none"}, {"method": "optB88-vdW", "program": "VASP 6.6.1", "values": {"formation energy": -0.562}, "magnetic_order": "none"}, {"method": "PBE+D3", "program": "our DFT code", "values": {"formation energy": -0.545}, "magnetic_order": "none", "vCPU_hours": 0.15, "longest_run": "Our DFT code, PBE+D3 relaxation (6 atoms, 576 k-points, 6 steps): 24 s on 4 vCPUs (Intel Xeon)"}, {"method": "rev-vdW-DF2", "program": "VASP 6.6.1", "values": {"formation energy": -0.561}, "magnetic_order": "none"}, {"method": "revPBE+D3", "program": "our DFT code", "values": {"formation energy": -0.541}, "magnetic_order": "none", "vCPU_hours": 0.3, "longest_run": "Our DFT code, revPBE+D3 single point (12 atoms, 256 k-points, spin-polarised, light settings): 39 s on 4 vCPUs (Intel Xeon)"}, {"method": "rVV10", "program": "VASP 6.6.1", "values": {"formation energy": -0.483}, "magnetic_order": "none"}, {"method": "vdW-DF-cx", "program": "VASP 6.6.1", "values": {"formation energy": -0.575}, "magnetic_order": "none"}, {"method": "vdW-DF2", "program": "VASP 6.6.1", "values": {"formation energy": -0.468}, "magnetic_order": "none"}, {"method": "vdW-DF3-opt2", "program": "VASP 6.6.1", "values": {"formation energy": -0.564}, "magnetic_order": "none"}], "meta-GGAs": [{"method": "LAK", "program": "VASP 6.6.1", "values": {"formation energy": -0.448}, "magnetic_order": "none"}, {"method": "MS2", "program": "VASP 6.6.1", "values": {"formation energy": -0.453}, "magnetic_order": "none"}, {"method": "revTPSS", "program": "VASP 6.6.1", "notes": ["In our tests this functional took one or more elements, which it isn't run on, to energies that seem too low by over 0.1 eV per atom. A compound could do the same."], "values": {"formation energy": -0.55}, "magnetic_order": "none"}, {"method": "r²SCAN", "program": "our DFT code", "values": {}, "magnetic_order": "none", "vCPU_hours": 0.16, "longest_run": "Our DFT code, r²SCAN single point (12 atoms, 256 k-points, spin-polarised, light settings): 18 s on 4 vCPUs (AMD EPYC)"}, {"method": "r²SCAN", "program": "VASP 6.6.1", "values": {}, "magnetic_order": "none"}, {"method": "r²SCAN+D3", "program": "our DFT code", "values": {"formation energy": -0.593}, "magnetic_order": "none", "vCPU_hours": 0.16, "longest_run": "Our DFT code, r²SCAN+D3 single point (12 atoms, 256 k-points, spin-polarised, light settings): 28 s on 4 vCPUs (Intel Xeon)"}, {"method": "r²SCAN+D4", "program": "our DFT code", "values": {"formation energy": -0.599}, "magnetic_order": "none", "vCPU_hours": 0.18, "longest_run": "Our DFT code, r²SCAN+D4 single point (12 atoms, 256 k-points, spin-polarised, light settings): 35 s on 4 vCPUs (Intel Xeon)"}, {"method": "r²SCAN+rVV10", "program": "our DFT code", "values": {}, "magnetic_order": "none", "vCPU_hours": 0.24, "longest_run": "Our DFT code, r²SCAN+rVV10 single point (12 atoms, 256 k-points, spin-polarised, light settings): 29 s on 4 vCPUs (Intel Xeon)"}], "hybrid functionals": [{"method": "B3LYP", "program": "our DFT code", "values": {"formation energy": -0.516}, "magnetic_order": "none", "vCPU_hours": 1.7, "longest_run": "Our DFT code, B3LYP relaxation (6 atoms, 243 k-points, 7 steps): 2.9 min on 16 vCPUs (AMD EPYC)"}, {"method": "HSE06", "program": "our DFT code", "values": {"formation energy": -0.502}, "magnetic_order": "ferromagnetic", "vCPU_hours": 3.5, "longest_run": "Our DFT code, HSE06 relaxation (6 atoms, 243 k-points, spin-polarised, 6 steps): 6.9 min on 16 vCPUs (Intel Xeon)", "notes_on_the_results": {"notes": ["Its formation energy is from hcp Tm (space group P6_3/mmc, with weak ferromagnetic 5d moments in HSE06), fcc Ni (space group Fm-3m, antiferromagnetic in the lowest state that our search found in HSE06, unlike the real metal), α-rhombohedral B (space group R-3m) and graphite (space group P6_3/mmc)."]}}, {"method": "HSE06+D3", "program": "our DFT code", "values": {}, "magnetic_order": "none", "vCPU_hours": 4.4, "longest_run": "Our DFT code, HSE06+D3 relaxation (6 atoms, 243 k-points, spin-polarised, 11 steps): 6.4 min on 16 vCPUs (AMD EPYC)"}, {"method": "HSEsol", "program": "our DFT code", "values": {"formation energy": -0.551}, "magnetic_order": "none", "vCPU_hours": 3.6, "longest_run": "Our DFT code, HSEsol relaxation (6 atoms, 243 k-points, spin-polarised, 10 steps): 7.9 min on 16 vCPUs (AMD EPYC)"}, {"method": "PBE0", "program": "our DFT code", "values": {}, "magnetic_order": "ferromagnetic", "vCPU_hours": 3.4, "longest_run": "Our DFT code, PBE0 relaxation (6 atoms, 243 k-points, spin-polarised, 9 steps): 6.1 min on 16 vCPUs (AMD EPYC)", "notes_on_the_results": {"notes": ["Its formation energy is from hcp Tm (space group P6_3/mmc, with weak antiferromagnetic 5d moments in PBE0), fcc Ni (space group Fm-3m, antiferromagnetic in the lowest state that our search found in PBE0, unlike the real metal), α-rhombohedral B (space group R-3m) and graphite (space group P6_3/mmc)."]}}, {"method": "r²SCAN0", "program": "our DFT code", "values": {"formation energy": -0.481}, "magnetic_order": "ferromagnetic, too faint to trust", "vCPU_hours": 7.0, "longest_run": "Our DFT code, r²SCAN0 relaxation (6 atoms, 243 k-points, spin-polarised, 7 steps): 12 min on 16 vCPUs (Intel Xeon)", "notes_on_the_results": {"notes": ["Its formation energy is from hcp Tm (space group P6_3/mmc, with weak ferromagnetic 5d moments in r²SCAN0), fcc Ni (space group Fm-3m, antiferromagnetic in the lowest state that our search found in r²SCAN0, unlike the real metal), α-rhombohedral B (space group R-3m) and graphite (space group P6_3/mmc)."]}}, {"method": "r²SCANh", "program": "our DFT code", "values": {"formation energy": -0.568}, "magnetic_order": "ferromagnetic", "vCPU_hours": 2.7, "longest_run": "Our DFT code, r²SCANh relaxation (6 atoms, 243 k-points, spin-polarised, 5 steps): 3.5 min on 16 vCPUs (AMD EPYC)"}]}, "without_a_value": [{"methods": ["AM05 in VASP"], "why": "It ran, and gave no value of this that we count. Its report says: Elemental C couldn't be calculated in AM05, so there is no formation energy."}, {"methods": ["PBE+U in our DFT code"], "why": "Our set-up doesn't run it: PBE+U's Hubbard U and elements' energies were fitted to oxides, and don't hold in an alloy."}, {"methods": ["SCAN in VASP"], "why": "Our set-up doesn't run it."}, {"methods": ["OFR2 in VASP"], "why": "Our set-up doesn't run it."}]}